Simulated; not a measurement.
{"formula": "Ba2In15Bi2", "space_group": "R-3m", "property": "optical response and colour of a metal", "method": {"name": "r²SCAN", "program": "dft", "known_error": "In our tests on 21 metals, its reflectance near 633 nm missed the measured one by 4 percentage points in the median, but by 19 to 28 in copper, TiN and AuAl₂, and in an earlier test by 38 in VN."}, "notes": ["The spectrum is that of independent particles, without local fields or spin–orbit coupling. The free electrons' damping isn't calculated, but taken as 0.1 eV. The transitions between bands are smeared by 0.1 eV, and their lifetimes, which would smooth peaks and dips, are left out.", "A reflectance is a flat surface's at normal incidence, and the colour is that of its mirror reflection in daylight. They and ε are means over polarisations. The film is free-standing and has that mean ε, and the sunlight is AM1.5G. The sphere is far smaller than the wavelength, and a value for a range is a mean over photon energy.", "The lowest plasmon is taken as the first energy at which ε₁ rises through zero with an ε₂ under 2, or under 5 if that zero is sharp. The strongest peak of energy loss can lie far higher. Over 8 eV ε₁ often grazes zero, so the plasmon can be many eV wide, and another zero could have counted. Its energy hasn't been tested against measurement."], "values": {"unscreened_plasma_energy_of_free_electrons_eV": 4.38, "least_unscreened_plasma_energy_over_polarisations_eV": 4.15, "polarisation_of_plasmon_and_onset": "along c", "lowest_plasmon_eV": 10.75, "interband_onset_eV": null, "reflectance_percent": {"450 nm": 78, "550 nm": 76, "633 nm": 77, "650 nm": 77}, "permittivity_at_633_nm": {"ε1": -23, "ε2": 25}, "interband_ε2": {"0.5 eV": 163, "0.75 eV": 106, "1 eV": 70, "1.25 eV": 53, "1.5 eV": 38, "2 eV": 24, "3 eV": 9.1, "5 eV": 2.2}, "plasmonic_quality_−ε1/ε2_at_633_nm": 0.95, "colour_CIELAB": {"L*": 90, "a*": 1, "b*": -2, "C*": 2}, "sunlight_absorbed_by_an_opaque_piece_percent": 21, "daylight_through_a_10_nm_film_percent": 15, "width_of_hyperbolic_range_eV": 0.0, "absorption_of_a_small_sphere_in_water_um2_per_um3": {"400 to 700 nm": 8.4, "700 to 1350 nm": 2.2}, "mean_interband_ε2_from_800_to_2500_nm": 79}, "structure": {"cell": {"a": 10.692, "c": 16.853}, "sites": [["Ba", "6c", 0, 0, 0.3408], ["In", "9d", 0.5, 0, 0.5], ["In", "18f", 0.2879, 0, 0], ["In", "18h", 0.1599, 0.8401, 0.4715], ["Bi", "6c", 0, 0, 0.1195]], "relaxed_in": "r²SCAN", "starting_structure": "a calculated one from the Alexandria database"}, "ground_state": {"method": "r²SCAN", "program": "dft", "energy_above_hull_meV_per_atom": 105, "magnetic_order": "none"}, "notes_on_the_results": {"notes": ["The free electrons' plasma energy is 4.38 eV (4.2 across c and 4.8 along c). The plasmon is given for light polarised along c, where the crystal conducts best. With the transitions between bands, the lowest plasmon lies at 10.75 eV, where that polarisation's ε₁ rises through zero and ε₂, with the free electrons' part, is 0.21.", "For light polarised along c, the ε₂ of the transitions between bands is already over 1 at 0.3 eV, the lowest energy that is looked at, so no onset is given. A clear window, in which it stays under 1 just above the plasmon, is looked for only where the plasmon lies under 5 eV.", "The absorption of a small sphere of it in water has no strong, clear peak between 0.5 and 5 eV, but rises to 126 μm² per μm³ by 5 eV. The sphere's plasmon needs ε₁ near −3.5 and a small ε₂."]}, "run_times": {"this_property": ["r²SCAN single point with independent-particle optics (19 atoms, 112 k-points, 284 bands, k·p interpolation between the k-points): 2.8 min on 4 vCPUs (AMD EPYC)."]}}